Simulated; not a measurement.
{"formula": "Sr3Ge5", "space_group": "Fdd2", "property": "relaxed structure and formation energy", "method": {"name": "r²SCAN", "program": "dft", "known_error": "On alloys and other crystals with few anions or none in our tests, it missed measured formation enthalpies by 0.05 eV per atom and volumes by 1.5% on average. Its competing phases and elements may have used any of our builds. Put on one zero, their energies agreed within 0.13 meV per atom in nine of ten, but about one magnetic run in fifty ended in another state."}, "notes": ["A learned potential took the relaxation's first steps, and DFT finished it. No distortion of lower symmetry was looked for, except any that an order of spins or orbitals brings, so the crystal may be unstable against one.", "The hull is built from a list of measured and predicted phases of these elements, in the same method. Most of those were relaxed by a learned potential and then loosely by DFT, which in a few left the potential's cell as it was.", "A label such as Sr1 counts that element's sites, in the structure's order.", "The formation energy is relative to fcc Sr (ferromagnetic in r²SCAN, unlike the real metal; the moments lower that metal by about 8 meV per Sr atom) and diamond Ge."], "caution": "Some of these results are doubtful; see the notes after them.", "values": {"formation_energy_eV_per_atom": -0.578, "energy_above_hull_meV_per_atom": 31, "cohesive_energy_eV_per_atom": 3.68, "band_gap_eV": 0.0, "states_at_fermi_level_per_eV_per_atom": 0.19, "unenhanced_sommerfeld_coefficient_mJ_per_K2_per_mol_of_atoms": 0.45, "density_g_per_cm3": 4.81, "volume_Å3_per_atom": 27.02, "magnetic_order": "none", "dimensions_of_bonding": 3, "is_polar": true, "nearest_neighbours_Å": {"Ge–Ge": 2.49, "Sr–Ge": 3.28}, "neighbours": {"Sr1": "10 Ge at 3.29 to 3.43 Å", "Sr2": "10 Ge at 3.28 to 3.47 Å", "Ge1": "2 Ge at 2.49 Å (113° apart) and 6 Sr (2 at 3.30, 2 at 3.36 and 2 at 3.47 Å)", "Ge2": "2 Ge at 2.49 and 2.56 Å (118° apart) and 6 Sr at 3.28 to 3.41 Å", "Ge3": "3 Ge (2 at 2.49 and 1 at 2.56 Å) and 6 Sr at 3.29 to 3.43 Å"}, "lowest_mixture_of_other_formulas": [{"formula": "SrGe2", "space_group": "P-3m1", "share_of_atoms": 0.75, "formation_energy_eV_per_atom": -0.572, "structure_is_from": "the Materials Project"}, {"formula": "SrGe", "space_group": "Cmcm", "share_of_atoms": 0.25, "formation_energy_eV_per_atom": -0.721, "structure_is_from": "the Materials Project"}], "energy_above_that_mixture_meV_per_atom": 31}, "structure": {"cell": {"a": 6.246, "b": 18.846, "c": 14.691}, "sites": [["Sr", "8a", 0, 0, 0], ["Sr", "16b", 0.0182, 0.1696, 0.5019], ["Ge", "8a", 0, 0, 0.5723], ["Ge", "16b", 0.0092, 0.1633, 0.0848], ["Ge", "16b", 0.022, 0.1695, 0.9159]], "relaxed_in": "r²SCAN", "before_relaxation": {"source": "a calculated one from the Alexandria database", "space_group": "Fdd2", "cell": {"a": 6.281, "b": 18.953, "c": 14.761}, "sites": [["Sr", "8a", 0, 0, 0], ["Sr", "16b", 0.015, 0.1699, 0.5005], ["Ge", "8a", 0, 0, 0.5677], ["Ge", "16b", 0.0053, 0.1646, 0.0852], ["Ge", "16b", 0.0212, 0.1691, 0.9147]]}}, "notes_on_the_results": {"notes": ["The states at the Fermi level are averaged over about 0.1 eV. Its bands overlap so little that this average may be what gives it most of them, so they and the Sommerfeld coefficient are only rough.", "Another structure of this formula, one built by analogy with a form of Yb₃Ge₅, in space group P-62m, lies 14 meV per atom below the crystal. That structure has a formation energy of −0.592 eV per atom and 26.9 Å³ per atom, and is listed with 8 atoms in its primitive cell. On its own mesh of k-points, that structure's gap is zero in r²SCAN.", "No moments survive from a start with parallel spins.", "It has no gap, as the valence and conduction bands overlap, by at least 0.19 eV.", "Its bands, in r²SCAN, touch or overlap only slightly, and that functional can close a real gap."]}, "run_times": {"relaxation_and_ground_state": ["The learned potential PET-MAD, first guess at the structure, which DFT may not use (16 atoms): 10 s on 4 vCPUs (Intel Xeon).", "r²SCAN single point, 2 runs (16 atoms): 12 s (81 k-points, light settings) and 16 s (24 k-points, spin-polarised) on 4 vCPUs (AMD EPYC).", "r²SCAN single point, 2 runs (16 atoms): 28 s (240 k-points) and 50 s (81 k-points, spin-polarised, light settings) on 16 vCPUs (Intel Xeon).", "r²SCAN relaxation (16 atoms, 96 k-points, 7 steps): 15 s on 16 vCPUs (AMD EPYC).", "r²SCAN single point with band energies, 3 runs (16 atoms, 160 k-points): from 38 s (bands at 45 k-points) to 51 s (bands at 27 k-points) on 16 vCPUs (Intel Xeon), summing to 2.3 min.", "Together these used 64 vCPU-minutes."]}}